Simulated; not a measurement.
{"formula": "Nd2ZrSe5", "space_group": "Pnma", "property": "Bader charges", "method": {"name": "r²SCAN, with Bader's analysis of the density", "program": "our DFT code", "known_error": "In our tests on ten compounds of lanthanides with 4f in the core, our DFT code's charge on the lanthanide was 0.03 to 0.08 e higher than VASP's, and no other element's differed by more."}, "notes": ["Sites are numbered by element in the order of the structure's list, and are given only where an element's atoms differ by 0.05 e or more.", "A Bader charge is not an oxidation state: in a salt it's usually smaller, and in an alloy it also counts how the atoms share the space.", "Our own script averages the atoms' charges, and gives any maximum of the density on a bond between two like atoms of a non-metal or metalloid to those atoms.", "The remaining notes are on the crystal's structure and ground state.", "Nd is calculated as trivalent, with its 4f electrons held in the core, so their moment and levels are left out. Its PAW file is pslibrary's, regenerated with an added f projector that was set by agreement with VASP."], "values": {"mean_charges_e": {"Nd": 1.88, "Zr": 2.04, "Se": -1.16}, "charges_of_unlike_sites_e": {"Se1": -1.21, "Se2": -1.21, "Se3": -1.18, "Se4": -1.1}, "mean_basin_volumes_Å3": {"Nd": 19.4, "Zr": 13.6, "Se": 29.0}}, "structure": {"cell": {"a": 12.259, "b": 8.311, "c": 7.743}, "sites": [["Nd", "8d", 0.1777, 0.0028, 0.0303], ["Zr", "4c", 0.4931, 0.25, 0.0775], ["Se", "4c", 0.2066, 0.25, 0.3176], ["Se", "4c", 0.3183, 0.25, 0.8382], ["Se", "4c", 0.4957, 0.25, 0.4455], ["Se", "8d", 0.0882, 0.0367, 0.6633]], "relaxed_in": "r²SCAN", "starting_structure": "a calculated one from the Materials Project"}, "ground_state": {"method": "r²SCAN", "program": "our DFT code", "energy_above_hull_meV_per_atom": 0, "magnetic_order_without_4f_moments": "none"}, "notes_on_the_results": {"notes": ["The remaining notes are on the crystal's structure and ground state.", "At its size, the gap in r²SCAN is typically 20 to 40% too narrow, by our tests, and can be under half the real one."]}, "run_times": {"this_property": ["Our DFT code, r²SCAN single point with Bader charges (32 atoms, 75 k-points): 49 s on 16 vCPUs (Intel Xeon)."]}}